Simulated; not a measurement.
{"formula": "Sc8Ru2Sn", "space_group": "Imm2", "property": "relaxed structure and formation energy", "method": {"name": "r²SCAN", "program": "dft", "known_error": "On alloys and other crystals with few anions or none in our tests, it missed measured formation enthalpies by 0.05 eV per atom and volumes by 1.5% on average. Its competing phases and elements may have used any of our builds. Put on one zero, their energies agreed within 0.13 meV per atom in nine of ten, but about one magnetic run in fifty ended in another state."}, "notes": ["A learned potential took the relaxation's first steps, and DFT finished it. No distortion of lower symmetry was looked for, except any that an order of spins or orbitals brings, so the crystal may be unstable against one.", "The values with spin–orbit coupling rest on a further run, with no atom moved. All the others leave it out.", "The hull is built from a list of measured and predicted phases of these elements, in the same method. Most of those were relaxed by a learned potential and then loosely by DFT, which in a few left the potential's cell as it was.", "In our tests the cohesive energies of 22 transition metals missed by 0.4 eV per atom on average, and a compound carries its elements' errors in proportion.", "The states at the Fermi level are averaged over about 0.1 eV.", "A label such as Sc1 counts that element's sites, in the structure's order.", "The formation energy is relative to hcp Sc (ferromagnetic in r²SCAN, unlike the real metal; the moments lower that metal by about 40 meV per Sc atom), hcp Ru and grey Sn.", "Our list of phases has no other structure of this formula, so none was compared.", "r²SCAN puts grey tin, the reference for Sn, about 0.1 eV per atom too far below white tin, the metal (against the real difference in Mehl et al., arXiv:2010.07168). So a metal's formation energy can be about 0.1 eV too high for each Sn atom, as our fit to measured intermetallics also finds, with a wide scatter. That changes its energy above the hull only where elemental Sn is a competing phase."], "structure": {"cell": {"a": 4.899, "b": 14.77, "c": 6.496}, "sites": [["Sc", "2a", 0, 0, 0], ["Sc", "2b", 0, 0.5, 0.2385], ["Sc", "4d", 0, 0.1736, 0.6549], ["Sc", "4d", 0, 0.2102, 0.114], ["Sc", "4d", 0, 0.3864, 0.7922], ["Ru", "4d", 0, 0.3302, 0.4165], ["Sn", "2a", 0, 0, 0.4427]], "relaxed_in": "r²SCAN", "before_relaxation": {"source": "a calculated one from the Alexandria database", "space_group": "Imm2", "cell": {"a": 4.886, "b": 14.78, "c": 6.528}, "sites": [["Sc", "2a", 0, 0, 0], ["Sc", "2b", 0, 0.5, 0.2368], ["Sc", "4d", 0, 0.1729, 0.6557], ["Sc", "4d", 0, 0.2096, 0.1136], ["Sc", "4d", 0, 0.3869, 0.7936], ["Ru", "4d", 0, 0.3304, 0.4159], ["Sn", "2a", 0, 0, 0.4414]]}}, "values": {"formation_energy_eV_per_atom": -0.401, "energy_above_hull_meV_per_atom": 64, "cohesive_energy_eV_per_atom": 4.77, "band_gap_eV": 0.0, "states_at_fermi_level_per_eV_per_atom": 0.53, "unenhanced_sommerfeld_coefficient_mJ_per_K2_per_mol_of_atoms": 1.26, "density_g_per_cm3": 4.81, "volume_Å3_per_atom": 21.37, "magnetic_order": "none", "formation_energy_with_spin_orbit_eV_per_atom": -0.401, "band_gap_with_spin_orbit_eV": 0.0, "states_at_fermi_level_with_spin_orbit_per_eV_per_atom": 0.53, "dimensions_of_bonding": 3, "is_polar": true, "nearest_neighbours_Å": {"Sc–Ru": 2.58, "Sc–Sn": 2.88}, "neighbours": {"Sc1": "1 Sn at 2.88 Å and 10 Sc at 2.98 to 3.52 Å", "Sc2": "2 Ru at 2.76 Å, 8 Sc (2 at 2.98, 2 at 3.35 and 4 at 3.59 Å) and 2 Sn at 3.11 Å", "Sc3": "3 Ru (1 at 2.78 and 2 at 2.98 Å), 1 Sn at 2.91 Å and 10 Sc at 3.00 to 3.59 Å", "Sc4": "3 Ru (1 at 2.65 and 2 at 2.83 Å) and 8 Sc at 3.00 to 3.56 Å", "Sc5": "1 Ru at 2.58 Å, 10 Sc at 3.06 to 3.52 Å and 2 Sn at 3.13 Å", "Ru": "8 Sc at 2.58 to 2.98 Å", "Sn": "9 Sc at 2.88 to 3.13 Å"}, "lowest_mixture_of_other_formulas": [{"formula": "Sc11Ru4", "space_group": "Fm-3m", "share_of_atoms": 0.682, "formation_energy_eV_per_atom": -0.411, "structure_is_from": "the Materials Project"}, {"formula": "Sc3Sn", "space_group": "P6_3/mmc", "share_of_atoms": 0.227, "formation_energy_eV_per_atom": -0.509, "structure_is_from": "the Materials Project"}, {"formula": "Sc5Sn3", "space_group": "P6_3/mcm", "share_of_atoms": 0.091, "formation_energy_eV_per_atom": -0.753, "structure_is_from": "the Materials Project"}], "energy_above_that_mixture_meV_per_atom": 64}, "notes_on_the_results": {"notes": ["No lower state came from starting with parallel or opposed spins."]}, "run_times": {"relaxation_and_ground_state": ["The learned potential PET-MAD, first guess at the structure, which DFT may not use (11 atoms): 13 s on 4 vCPUs (AMD EPYC).", "r²SCAN single point, 8 runs (11 atoms): from 17 s (144 k-points, light settings) to 40 s (144 k-points, spin-polarised, light settings) on 4 vCPUs (AMD EPYC), summing to 4.6 min.", "r²SCAN single point, 3 runs: from 13 s (11 atoms, 432 k-points) to 29 s (22 atoms, 72 k-points, spin-polarised, light settings) on 16 vCPUs (AMD EPYC), summing to 56 s.", "r²SCAN relaxation (11 atoms, 200 k-points, 6 steps): 20 s on 16 vCPUs (AMD EPYC).", "r²SCAN single point with band energies (11 atoms, 200 k-points, bands at 171 k-points): 22 s on 16 vCPUs (AMD EPYC).", "r²SCAN single point with density of states (11 atoms, 72 k-points, 576-point k-mesh for the density of states): 18 s on 16 vCPUs (AMD EPYC).", "r²SCAN+SOC single point with density of states (11 atoms, 72 k-points, 576-point k-mesh for the density of states): 39 s on 16 vCPUs (AMD EPYC).", "Together these used 60 vCPU-minutes."]}}